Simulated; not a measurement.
{"formula": "B13N2", "space_group": "R-3m", "property": "surface energy and work function", "of": {"face": "(2 1 -3 1)", "terminations": ["half a plane of B, with B at 0.20 Å, 2 B at 0.29 Å, N at 0.42 Å, B at 0.59 Å, N at 0.75 Å, 2 B at 0.89 Å, B at 0.98 Å, 2 B at 1.16 Å, 2 B at 1.47 Å and 2 B at 1.79 Å beneath it as cut", "half a plane of B, with 2 B at 0.34 Å, 2 B at 0.66 Å, B at 0.83 Å, 2 B at 0.93 Å, N at 1.06 Å, B at 1.22 Å, N at 1.39 Å, 2 B at 1.52 Å, B at 1.62 Å and 2 B at 1.79 Å beneath it as cut"]}, "method": {"name": "r²SCAN on a slab", "program": "dft", "known_error": "In our r²SCAN tests on four faces of Fe and Ni, work functions were 0.25 to 1.0 eV too low, and Fe's mean surface energy matched measurement; other magnets' are untested."}, "notes": ["The slab was started in the crystal's magnetic order, and no other was tried at the face.", "The surface stress is rough: in our test on one face of a metal, it went from 0.8 to 1.9 N/m with the mesh and the thickness.", "The cut leaves half of one plane on each side, and a face that ends in a whole plane can have very different values.", "The cut breaks 18.1 B–B (1.71 to 1.82 Å) and 8.2 B–N (1.56 to 1.57 Å) bonds per nm², for the two new faces together.", "The slab's two sides differ, so its energy and stress are their means, and any pair of numbers is in the order of the terminations.", "The slab is bare and stoichiometric. A learned potential (PET-OMat) chose its cut and starting positions, from which r²SCAN relaxed it, with its middle held. A reconstruction may have been missed, and no other thickness was tried.", "The remaining notes are on the crystal's structure and ground state.", "r²SCAN can give a metal moments that are too large, or that the real one lacks, and can choose the wrong order."], "caution": "Some of these results are doubtful; see the notes after them.", "values": {"mean_surface_energy_J_per_m2": null, "work_function_eV": null, "mean_tensile_surface_stress_averaged_over_directions_N_per_m": 2.5, "outer_atoms_move_out_from_slab_middle_A": [{"B": -0.11}, {"B": -0.4}]}, "structure": {"cell": {"a": 5.479, "c": 12.407}, "sites": [["B", "3a", 0, 0, 0], ["B", "18h", 0.1094, 0.8906, 0.3873], ["B", "18h", 0.161, 0.839, 0.1423], ["N", "6c", 0, 0, 0.1149]], "relaxed_in": "r²SCAN", "starting_structure": "a calculated one from the Materials Project", "slab": {"atoms": 90, "thickness_A": 10.6, "surface_cell": {"a": 5.18, "b": 11.89, "gamma": 98.9}}}, "ground_state": {"method": "r²SCAN", "program": "dft", "energy_above_hull_meV_per_atom": 139, "magnetic_order": "antiferromagnetic"}, "notes_on_the_results": {"notes": ["Relaxed in a learned potential, the crystal would itself distort in this face's cell. That may have lowered the surface energy by up to 0.21 J/m², so it isn't given as a value. The slab's free planes may have distorted too, so its other values are less sure.", "The crystal has next to no gap, but the slab has one of 0.52 eV, and its Fermi level is taken at the middle of that. So its levels are unreliable, and aren't given as values.", "Another cut of this face, which the learned potential puts about as low or lower, wasn't calculated to the end or failed a check.", "The remaining notes are on the crystal's structure and ground state.", "In its magnetic order, a distortion strains the crystal by up to 2.0% and shifts atoms by up to 0.05 Å, which is averaged out in the structure that is given."]}, "run_times": {"this_property": ["The learned potential PET-OMat, first guess at the structure, which DFT may not use (30 atoms): 9 s on 4 vCPUs (AMD EPYC).", "The learned potential PET-OMat, screening and relaxations of candidate slabs, 3 runs: from 3.3 min (at most 96 atoms, 1 face) to 7.5 min (at most 200 atoms, 4 faces) on 16 vCPUs, summing to 17 min.", "r²SCAN relaxation in a fixed cell, with its SCF unconverged (90 atoms, 28 k-points, spin-polarised, cell with vacuum): 12 min on 16 vCPUs (AMD EPYC).", "r²SCAN relaxation in a fixed cell (90 atoms, 28 k-points, spin-polarised, cell with vacuum, 22 steps): 2.0 h on 32 vCPUs (AMD EPYC).", "r²SCAN relaxation in a fixed cell (90 atoms, 28 k-points, spin-polarised, cell with vacuum, 12 steps): 46 min on 16 vCPUs (AMD EPYC).", "r²SCAN single point, 3 runs (spin-polarised): from 2.0 min (30 atoms, 1,045 k-points) to 15 min (90 atoms, 55 k-points, cell with vacuum) on 16 vCPUs (AMD EPYC), summing to 30 min.", "r²SCAN single point with band energies (90 atoms, 55 k-points, bands at 22 k-points, spin-polarised, cell with vacuum): 17 min on 16 vCPUs (AMD EPYC).", "Together these used 97 vCPU-hours.", "These runs were for 2 cuts of its faces together."]}}